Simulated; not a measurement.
{"formula": "Pd15CuBi4", "space_group": "P4/mmm", "property": "orbital make-up of the electronic states", "method": {"name": "r²SCAN, with Löwdin's projections of the states", "program": "our DFT code", "known_error": "In our tests on 61 crystals, our DFT code and VASP agreed within 0.05 eV on a centre and 1 point on a share nine times in ten, but another choice of orbitals often changes a share by 10 to 60% of itself, and typically moves a centre by 0.1 eV, or by 0.3 for an early metal's d and 0.7 for a metal's p."}, "notes": ["Our DFT code projects the states on free atoms' orbitals, made orthogonal by Löwdin's method, and our own script averages over energy, so counts and shares are approximate.", "A shell's centre is the mean energy of the middle 80% of its filled states, over all its element's atoms, and its marks are the means around their 10% and 90% points. Its count includes its share of the bonds, so a formally empty shell has one too.", "Energies are from the Fermi level, and states are counted down to −12 eV, or −17 for Bi 6s and Bi 6p. A shell may have gaps between its marks, so its centre is a mean and needn't be a level. Weight in a distant band can pull a mark far out, and the centre too.", "Densities of states are of both spins, and are converged to about 5%, except beside narrow peaks and in dips. Those at the Fermi level are averaged over about 0.1 eV, so beside a steep edge they take in its tail.", "The rest of the states lies in shells that aren't named, such as most elements' outer s, or in no orbital, as between the atoms. Most metals' empty p shells aren't projected on, so their neighbours' counts and shares take in part of that weight.", "These states are calculated without spin–orbit coupling, which would split Bi 6p."], "values": {"filled_shells": {"Pd 4d": {"electrons_per_atom": 9.4, "centre_eV": -2.79, "lower_mark_eV": -4.7, "upper_mark_eV": -1.0}, "Cu 3d": {"electrons_per_atom": 9.8, "centre_eV": -1.9, "lower_mark_eV": -3.4, "upper_mark_eV": -0.9}, "Bi 6s": {"electrons_per_atom": 1.7, "centre_eV": -11.46, "lower_mark_eV": -12.7, "upper_mark_eV": -2.8}, "Bi 6p": {"electrons_per_atom": 2.9, "centre_eV": -4.7, "lower_mark_eV": -6.2, "upper_mark_eV": -1.5}}, "states_at_the_fermi_level_per_eV_per_atom": 0.34, "mean_states_per_eV_per_atom_in_ranges_from_the_fermi_level": {"−1.5 to 0 eV": 1.0, "−0.3 to 0 eV": 0.48, "0 to 0.3 eV": 0.5, "0 to 1.5 eV": 0.42}, "shares_at_the_fermi_level_percent": {"Pd 4d": 65, "Bi 6p": 21, "Cu 3d": 2, "Bi 6s": 1, "the rest": 11}, "states_at_the_fermi_level_per_eV_per_atom_of_its_element": {"Pd 4d": 0.29, "Cu 3d": 0.1, "Bi 6s": 0.024, "Bi 6p": 0.36}}, "structure": {"cell": {"a": 4.074, "c": 20.04}, "sites": [["Pd", "1a", 0, 0, 0], ["Pd", "2e", 0, 0.5, 0.5], ["Pd", "2g", 0, 0, 0.197], ["Pd", "2g", 0, 0, 0.399], ["Pd", "4i", 0, 0.5, 0.0892], ["Pd", "4i", 0, 0.5, 0.2955], ["Cu", "1c", 0.5, 0.5, 0], ["Bi", "2h", 0.5, 0.5, 0.1838], ["Bi", "2h", 0.5, 0.5, 0.3952]], "relaxed_in": "r²SCAN", "starting_structure": "a calculated one from the Alexandria database"}, "ground_state": {"method": "r²SCAN", "program": "our DFT code", "energy_above_hull_meV_per_atom": 12, "magnetic_order": "none"}, "notes_on_the_results": {"notes": ["Within 1.5 eV of the Fermi level the density of states, per eV and atom and averaged over about 0.1 eV, is highest (1.98) at the lower end of that range. Within 1.5 eV of the Fermi level it is lowest (0.30) at the upper end of that range."]}, "run_times": {"this_property": ["Our DFT code, r²SCAN single point with density of states (20 atoms, 243 k-points, 1,024-point k-mesh for the density of states): 1.8 min on 16 vCPUs (Intel Xeon)."]}}